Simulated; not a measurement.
{"formula": "TlZn2NpBr8", "space_group": "R-3", "property": "relaxed structure and formation energy", "method": {"name": "r²SCAN+rVV10", "program": "dft", "known_error": "On compounds of Pa to Cm in our tests, with or without rVV10, it missed over 50 measured formation enthalpies by 0.07 to 0.08 eV per atom and 147 volumes by 2.2% on average."}, "notes": ["A learned potential took the relaxation's first steps, and DFT finished it. No distortion of lower symmetry was looked for, except any that an order of spins or orbitals brings, so the crystal may be unstable against one.", "The values with spin–orbit coupling rest on a further run, with no atom moved and the spins started along c. All the others leave it out. With Pa to Cm we haven't tested the coupling's effect on the formation energy against measurement, and it can differ much between functionals and between programs.", "The hull is built from a list of measured and predicted phases of these elements, in the same method. Most of those were relaxed by a learned potential and then loosely by DFT, which in a few left the potential's cell as it was.", "In our tests the cohesive energies of Th to Cm missed by up to 1 eV per atom.", "Without spin–orbit coupling, which lowers free atoms of Tl, Pb, Bi and Po, the cohesive energy is too high.", "A label such as Br1 counts that element's sites, in the structure's order.", "Our list of phases has no other structure of this formula, so none was compared.", "A partly filled 5f shell has several states in r²SCAN, and a calculation can end in one that is up to 0.1 eV per atom above the lowest, with another gap and another ranking of the magnetic orders.", "The moments on neptunium are the spins alone, without the orbital moment, which opposes the spin and is usually as large or larger. The real moments on neptunium, and their order, may be quite different, or they may vanish.", "Neptunium has no stable isotope, so this crystal is radioactive.", "r²SCAN+rVV10 can choose the wrong magnetic order, or give one to a crystal that really has none."], "caution": "Some of these results are doubtful; see the notes after them.", "structure": {"cell": {"a": 6.681, "c": 29.16}, "sites": [["Tl", "3a", 0, 0, 0], ["Zn", "6c", 0, 0, 0.2566], ["Np", "3b", 0, 0, 0.5], ["Br", "6c", 0, 0, 0.336], ["Br", "18f", -0.0061, 0.3108, 0.1075]], "relaxed_in": "r²SCAN+rVV10", "before_relaxation": {"source": "a calculated one from the Alexandria database", "space_group": "R-3", "cell": {"a": 6.834, "c": 30.844}, "sites": [["Tl", "3a", 0, 0, 0], ["Zn", "6c", 0, 0, 0.2523], ["Np", "3b", 0, 0, 0.5], ["Br", "6c", 0, 0, 0.3284], ["Br", "18f", 0.0002, 0.3234, 0.1097]]}}, "values": {"formation_energy_eV_per_atom": -1.253, "energy_above_hull_meV_per_atom": 73, "cohesive_energy_eV_per_atom": 3.13, "band_gap_eV": 1.91, "gap_is_direct": false, "least_direct_gap_eV": 1.93, "density_g_per_cm3": 5.35, "volume_Å3_per_atom": 31.31, "magnetic_order": "ferromagnetic", "kind_of_order_is_decided_in_this_method": false, "net_moment_μB_per_formula_unit": 4.0, "formation_energy_with_spin_orbit_eV_per_atom": -1.214, "band_gap_with_spin_orbit_eV": 1.87, "dimensions_of_bonding": 3, "is_polar": false, "nearest_neighbours_Å": {"Zn–Br": 2.32, "Np–Br": 2.9, "Tl–Br": 3.77}, "neighbours": {"Tl": "12 Br (6 at 3.77 and 6 at 3.86 Å) [TlBr₁₂ cuboctahedron]", "Zn": "4 Br (1 at 2.32 and 3 at 2.44 Å) [ZnBr₄ tetrahedron]", "Np": "6 Br at 2.90 Å [NpBr₆ octahedron]", "Br1": "1 Zn at 2.32 Å and 3 Tl at 3.86 Å", "Br2": "1 Zn at 2.44 Å, 1 Np at 2.90 Å and 1 Tl at 3.77 Å"}, "lowest_mixture_of_other_formulas": [{"formula": "ZnBr2", "space_group": "I4_1/acd", "share_of_atoms": 0.5, "formation_energy_eV_per_atom": -1.011, "structure_is_from": "the Materials Project"}, {"formula": "Tl2NpBr5", "space_group": "Pnma", "share_of_atoms": 0.333, "formation_energy_eV_per_atom": -1.484, "structure_is_by_analogy": true}, {"formula": "NpBr3", "space_group": "P6_3/m", "share_of_atoms": 0.167, "formation_energy_eV_per_atom": -1.952, "structure_is_from": "the Materials Project"}], "energy_above_that_mixture_meV_per_atom": 73}, "notes_on_the_results": {"notes": ["The lowest orders that were compared lie within 1 meV per magnetic atom of each other, so in this method the crystal would order only below about 10 K, if at all, unless other pairs of spins couple more strongly.", "Through its 12 Br, Tl shares edges with 6 Tl and 6 Zn, and corners with 6 Np. Through its 4 Br, Zn shares edges with 3 Tl, and corners with 3 Np. Through its 6 Br, Np shares corners with 6 Tl and 6 Zn.", "The formation energy is relative to hcp Tl, hcp Zn, α-Np and solid Br₂.", "The magnetic order is undecided, since the lowest states are too close to rank with confidence.", "The band gap is indirect, from the zone-boundary point k = (0, 0, 1.5) to Γ. Both edges of the gap belong to the majority spin. The least direct gap within one spin lies at the zone-boundary point k = (0, 0, 1.5). r²SCAN puts the filled 5f levels of neptunium too high and the empty ones too low, so the real gap may be much wider than r²SCAN's, as it was by 1.5 to 2 eV in our tests of three dioxides. Here k is in the reciprocal axes of the conventional cell."]}, "run_times": {"relaxation_and_ground_state": ["The learned potential PET-OMat, first guess at the structure, which DFT may not use (12 atoms): 10 s on 4 vCPUs (AMD EPYC).", "r²SCAN+rVV10 single point, 3 runs (12 atoms, spin-polarised): from 51 s (25 k-points, light settings) to 10 min (25 k-points) on 4 vCPUs (Intel Xeon), summing to 12 min.", "r²SCAN+rVV10 single point, 3 runs (24 atoms, 16 k-points, spin-polarised, light settings): 21 to 53 s each on 16 vCPUs (Intel Xeon), summing to 1.7 min.", "r²SCAN+rVV10 relaxation, 4 runs (spin-polarised): from 70 s (12 atoms, 108 k-points, 2 steps) to 9.7 min (12 atoms, 25 k-points, 12 steps) on 16 vCPUs, summing to 21 min.", "r²SCAN+rVV10 single point with band energies, 3 runs (12 atoms, spin-polarised): from 44 s (128 k-points, bands at 35 k-points) to 64 s (25 k-points, bands at 14 k-points) on 16 vCPUs (Intel Xeon), summing to 2.6 min.", "r²SCAN+rVV10+SOC single point with band energies (12 atoms, 25 k-points, bands at 14 k-points): 1.7 min on 16 vCPUs (Intel Xeon).", "Together these used 8.0 vCPU-hours."]}}